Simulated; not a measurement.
{"formula": "ZrO2", "space_group": "P2_1/c", "property": "a dopant's or impurity's charge states, levels and formation energy", "of": {"defect": "Sc on Zr's site"}, "series": ["Guests on Zr's site in ZrO2 (P2_1/c)", "Sc on Zr's site in different crystals"], "results": {"r²SCAN": {"method": {"name": "r²SCAN supercell at one k-point, searched from several starting structures in PBEsol, corrected for its size, and set against HSE06's band edges, with the energies of the states that are stable or nearly so from a larger supercell of 144 atoms", "program": "VASP 6.6.1 for the supercells and the alignment of the band edges, and our DFT code for the host's permittivities, gap in HSE06 and competing phases, with our own scripts for the search, the relaxations and the size correction", "known_error": "As it's run here, 23 levels of single acceptors were 0.20 eV from measured ones on average, or 48% of their mean depth, and mostly too deep. It gave no value for 1 more, which may be the harder ones. The tests of the method as it's run here weren't blind: the calculation, and our rules for which values count, were refined after results on those cases had been seen, though nothing was fitted to them. With earlier builds and no larger supercell, a blind test missed our pass mark on 15 acceptors, whose depths were 0.20 eV from measured ones on average (75% of the mean depth), and mostly too large. Formation energies were checked only for 8 interstitial 3d metals in Si, and were 0.43 eV (16%) from measured ones on average, and mostly too low.", "formation_energies": "They are VASP's, all lowered by 0.07 eV, which is our DFT code's difference from it on single points at a charge of −1, each with its own elements. That is because VASP's PAW files here are lighter."}, "values": {"host_band_gap_in_HSE06_eV": 5.21, "stable_charges": [1, -1], "further_charges_may_be_stable": true, "transition_levels": [{"charges": "+1/-1", "above_valence_band_eV": 0.88, "below_conduction_band_eV": 4.33}], "formation_energy_with_fermi_level_at_valence_band_top_eV": {"+1": 0.77, "-1": 2.53}, "formation_energy_with_fermi_level_in_mid_gap_eV": -0.07, "growth_for_these_energies": {"favours_the_defect": "most", "chemical_potentials_from_elements_at_0_K_eV": {"Sc": -8.01, "Zr": -9.04}, "in_equilibrium_with": ["O₂ gas at 1000 K and 1 bar", "solid Sc₂O₃ from the Materials Project"]}}, "bader_charges": {"method": "Bader's partition of r²SCAN's density in our DFT code, on VASP's structures and spins, in units of e. They are usually much smaller than formal charges.", "by_the_cell's_charge": {"+2": {"guest": 2.1, "atom_that_it_replaces": 2.69, "nearest_neighbours": [{"element": "O", "count": 7, "mean_charge": -1.1, "in_the_perfect_crystal": -1.35}]}, "+1": {"guest": 2.12, "atom_that_it_replaces": 2.69, "nearest_neighbours": [{"element": "O", "count": 7, "mean_charge": -1.18, "in_the_perfect_crystal": -1.35}]}, "−1": {"guest": 2.12, "atom_that_it_replaces": 2.69, "nearest_neighbours": [{"element": "O", "count": 7, "mean_charge": -1.35, "in_the_perfect_crystal": -1.35}]}}}, "second_code": {"method": "Our DFT code repeated the stable states in r²SCAN as single points on VASP's structures and spins, with its own PAW files and its own energies of the elements. It then searched each for a lower electronic state, with the spin free and the atoms held. The structures, the band edges, any change in a larger supercell and any hydrogen-like estimate are taken from the first calculation, so those aren't checked.", "levels_above_valence_band": {"(+1/−1)": {"VASP_eV": 0.88, "dft_eV": 0.9, "difference_as_percent_of_the_gap": 0.3}}, "formation_energy_from_the_elements_in_mid_gap": {"VASP_eV": 1.03, "dft_eV": 0.96, "difference_as_percent": -6.9}, "search_by_charge": {"+2": "It found no state more than 0.05 eV lower.", "+1": "It found no state more than 0.05 eV lower.", "−1": "It found no state more than 0.05 eV lower."}}}, "HSE06": {"method": {"name": "HSE06 supercell at one k-point, with the atoms relaxed from where r²SCAN left them after a search in PBEsol, and also from where the other hybrid did, and corrected for its size, with r²SCAN's changes of energy in a larger supercell of 144 atoms", "program": "Our DFT code, after the semilocal runs in VASP 6.6.1, with our own scripts for the search, the relaxations and the size correction", "known_error": "As it's run here, 22 levels of single acceptors were 0.12 eV from measured ones on average, or 29% of their mean depth. It gave no value for 2 more, which may be the harder ones. The tests of the method as it's run here weren't blind: the calculation, and our rules for which values count, were refined after results on those cases had been seen, though nothing was fitted to them."}, "values": {"host_band_gap_eV": 5.29, "stable_charges": [1, -1], "further_charges_may_be_stable": true, "transition_levels": [{"charges": "+1/-1", "above_valence_band_eV": 1.02, "below_conduction_band_eV": 4.26}]}}, "DD-RSH-CAM": {"method": {"name": "DD-RSH-CAM supercell at one k-point, with the atoms relaxed from where r²SCAN left them after a search in PBEsol, and also from where the other hybrid did, and corrected for its size, with r²SCAN's changes of energy in a larger supercell of 144 atoms", "program": "Our DFT code, after the semilocal runs in VASP 6.6.1, with our own scripts for the search, the relaxations and the size correction", "known_error": "As it's run here, 20 levels of single acceptors were 0.53 eV from measured ones on average, or 122% of their mean depth, and mostly too deep. We count that as a miss. It gave no value for 4 more, which may be the harder ones. The tests of the method as it's run here weren't blind: the calculation, and our rules for which values count, were refined after results on those cases had been seen, though nothing was fitted to them."}, "values": {"host_band_gap_eV": 6.33, "stable_charges": [1, -1], "further_charges_may_be_stable": true, "transition_levels": [{"charges": "+1/-1", "above_valence_band_eV": 1.71, "below_conduction_band_eV": 4.62}]}}}, "agreement": "The functionals r²SCAN, HSE06 and DD-RSH-CAM agree that this defect can turn positive (a donor level) or negative (an acceptor level), and that it is stable at a charge of +1 and −1. A level counts here however deep it is, and needn't dope the crystal. Further charges may be stable in each. The one level that can be compared is (+1/−1): r²SCAN, HSE06 and DD-RSH-CAM put it 17%, 19% and 27% of the way up their gaps, and differ by 10% of the gap. These results aren't independent: the hybrids start from r²SCAN's structures and spins, or from each other's, and try no other charge, and r²SCAN takes HSE06's band edges.", "formation_energy_from_the_elements_in_mid_gap": {"about": "The guest comes from its element at 0 K, and any atom that it replaces returns to its own, so no compound limits their chemical potentials. The Fermi level is in the middle of HSE06's gap, and each method has its own lowest charge there. The elements have r²SCAN's structures and magnetic orders in each method, but for weak moments and moves worth under 0.05 eV, and any change that r²SCAN found in a larger supercell is added in each. Unless it's noted otherwise, the r²SCAN and rev-vdW-DF2 values are VASP's, shifted by our DFT code's difference from it on single points in r²SCAN. The HSE06 value comes from the same code and supercells as its levels, with no dispersion forces. The rev-vdW-DF2 value comes from single points in VASP on r²SCAN's structures and spins, at each charge within 0.5 eV of the lowest in r²SCAN. HSE06's and rev-vdW-DF2's formation energies haven't been checked against measurements. HSE06's value rests on elemental Sc and Zr, and a hybrid is poorly suited to a metal with partly filled d bands.", "r²SCAN": {"program": "VASP, shifted towards our DFT code", "charge": -1, "energy_eV": 0.96}, "HSE06": {"program": "our DFT code", "charge": -1, "energy_eV": 0.91, "by_charge_with_fermi_level_at_valence_band_top_eV": {"+1": 1.51, "−1": 3.56}}, "rev-vdW-DF2": {"program": "VASP, shifted towards our DFT code", "charge": -1, "energy_eV": 0.75}, "agreement": {"on_the_sign": "they agree", "spread_eV": 0.21, "spread_as_percent_of_the_mean_size": 24}}, "explaining_quantities": {"about": "These are for the first supercell, and the charges that came out stable, except those whose energy is only an estimate. Each functional relaxes from the last one's structure, and stops once it's predicted to gain under 8 meV more (16 in r²SCAN, after its first step), so distances may be a few hundredths of an Å off its own minimum, or still the last one's. One k-point can split bonds that should be equal, by as much as 6% for a soft centre in a narrow gap, and so a splitting of that size doesn't show a real distortion. A guest's move off its site may be false too. Orbitals are Kohn–Sham ones at the supercell's one k-point, which misses the band edges, and count from that functional's own valence-band top with no correction for the cell's charge, so they aren't transition levels. The nearest atoms needn't all be bonded.", "host_band_edges_on_r²SCAN's_structure_with_the_mean_potentials_aligned": {"r²SCAN": {"valence_band_top_eV": 0.0, "conduction_band_bottom_eV": 4.15}, "HSE06": {"valence_band_top_eV": -0.7, "conduction_band_bottom_eV": 4.51}}, "host_static_permittivity_in_r²SCAN_principal_values": [16.5, 21.0, 22.8], "r²SCAN": {"moments_and_shares": "within VASP's atomic spheres", "nearest_atoms_of_the_replaced_atom_Å": {"O": [2.06, 2.07, 2.15, 2.16, 2.17, 2.26, 2.26]}, "by_charge": {"+2": {"is_settled": false, "nearest_atoms_Å": {"O": [2.07, 2.1, 2.1, 2.16, 2.17, 2.2, 2.21]}, "guest_off_its_site_Å": 0.33, "largest_move_of_a_host_atom_Å": 0.85, "the_cell's_moment_μB": 1, "moment_on_the_guest_μB": -0.01, "highest_filled_orbital": {"eV": -0.09, "percent_on_the_guest": 0}, "lowest_empty_orbital": {"eV": 0.54, "percent_on_the_guest": 0}}, "+1": {"no_atom_moved_in_this_functional": true, "nearest_atoms_Å": {"O": [2.06, 2.09, 2.11, 2.13, 2.21, 2.23, 2.28]}, "guest_off_its_site_Å": 0.21, "largest_move_of_a_host_atom_Å": 0.89, "the_cell's_moment_μB": 0, "highest_filled_orbital": {"eV": 0.01, "percent_on_the_guest": 1}, "lowest_empty_orbital": {"eV": 3.6, "percent_on_the_guest": 1}}, "-1": {"no_atom_moved_in_this_functional": true, "nearest_atoms_Å": {"O": [2.06, 2.07, 2.16, 2.19, 2.21, 2.29, 2.32]}, "guest_off_its_site_Å": 0.03, "largest_move_of_a_host_atom_Å": 0.04, "the_cell's_moment_μB": 0, "highest_filled_orbital": {"eV": 0.01, "percent_on_the_guest": 0}, "lowest_empty_orbital": {"eV": 4.35, "percent_on_the_guest": 1}}}}, "HSE06": {"moments_and_shares": "Hirshfeld's and Voronoi's, in our DFT code", "nearest_atoms_of_the_replaced_atom_Å": {"O": [2.06, 2.06, 2.15, 2.15, 2.17, 2.26, 2.27]}, "by_charge": {"+3": {"is_settled": false, "nearest_atoms_Å": {"O": [2.04, 2.11, 2.12, 2.14, 2.17, 2.18, 2.27]}, "guest_off_its_site_Å": 0.33, "largest_move_of_a_host_atom_Å": 1.17, "the_cell's_moment_μB": 0, "highest_filled_orbital": {"eV": -0.11, "percent_on_the_guest": 0}, "lowest_empty_orbital": {"eV": 4.49, "percent_on_the_guest": 2}}, "+2": {"is_settled": false, "nearest_atoms_Å": {"O": [2.04, 2.09, 2.09, 2.15, 2.18, 2.19, 2.23]}, "guest_off_its_site_Å": 0.35, "largest_move_of_a_host_atom_Å": 1.36, "the_cell's_moment_μB": 1, "moment_on_the_guest_μB": 0.0, "highest_filled_orbital": {"eV": -0.07, "percent_on_the_guest": 0}, "lowest_empty_orbital": {"eV": 2.29, "percent_on_the_guest": 1}}, "+1": {"nearest_atoms_Å": {"O": [2.07, 2.09, 2.09, 2.13, 2.21, 2.24, 2.25]}, "guest_off_its_site_Å": 0.21, "largest_move_of_a_host_atom_Å": 0.91, "the_cell's_moment_μB": 0, "highest_filled_orbital": {"eV": 0.0, "percent_on_the_guest": 0}, "lowest_empty_orbital": {"eV": 5.17, "percent_on_the_guest": 1}}, "-1": {"nearest_atoms_Å": {"O": [2.07, 2.07, 2.15, 2.19, 2.2, 2.3, 2.33]}, "guest_off_its_site_Å": 0.03, "largest_move_of_a_host_atom_Å": 0.05, "the_cell's_moment_μB": 0, "highest_filled_orbital": {"eV": -0.02, "percent_on_the_guest": 0}, "lowest_empty_orbital": {"eV": 5.48, "percent_on_the_guest": 1}}}}, "DD-RSH-CAM": {"moments_and_shares": "Hirshfeld's and Voronoi's, in our DFT code", "nearest_atoms_of_the_replaced_atom_Å": {"O": [2.05, 2.07, 2.14, 2.14, 2.16, 2.27, 2.29]}, "by_charge": {"+3": {"is_settled": false, "nearest_atoms_Å": {"O": [2.03, 2.11, 2.13, 2.14, 2.16, 2.19, 2.24]}, "guest_off_its_site_Å": 0.34, "largest_move_of_a_host_atom_Å": 1.21, "the_cell's_moment_μB": 0, "highest_filled_orbital": {"eV": -0.11, "percent_on_the_guest": 0}, "lowest_empty_orbital": {"eV": 5.74, "percent_on_the_guest": 2}}, "+2": {"is_settled": false, "nearest_atoms_Å": {"O": [2.02, 2.09, 2.1, 2.16, 2.17, 2.18, 2.25]}, "guest_off_its_site_Å": 0.36, "largest_move_of_a_host_atom_Å": 1.4, "the_cell's_moment_μB": 1, "moment_on_the_guest_μB": 0.0, "highest_filled_orbital": {"eV": -0.07, "percent_on_the_guest": 0}, "lowest_empty_orbital": {"eV": 3.77, "percent_on_the_guest": 1}}, "+1": {"nearest_atoms_Å": {"O": [2.07, 2.09, 2.09, 2.14, 2.19, 2.25, 2.26]}, "guest_off_its_site_Å": 0.22, "largest_move_of_a_host_atom_Å": 0.91, "the_cell's_moment_μB": 0, "highest_filled_orbital": {"eV": -0.01, "percent_on_the_guest": 0}, "lowest_empty_orbital": {"eV": 6.27, "percent_on_the_guest": 1}}, "-1": {"nearest_atoms_Å": {"O": [2.07, 2.07, 2.14, 2.19, 2.2, 2.33, 2.34]}, "guest_off_its_site_Å": 0.03, "largest_move_of_a_host_atom_Å": 0.05, "the_cell's_moment_μB": 0, "highest_filled_orbital": {"eV": -0.03, "percent_on_the_guest": 0}, "lowest_empty_orbital": {"eV": 6.53, "percent_on_the_guest": 0}}}}}, "structure": {"host": {"relaxed_in": "r²SCAN", "relaxed_by": "our DFT code", "cell": {"a": 5.153, "b": 5.225, "c": 5.33, "beta": 99.41}, "sites": [["Zr", "4e", 0.2239, 0.0421, 0.2903], ["O", "4e", 0.0504, 0.7427, 0.5221], ["O", "4e", 0.4311, 0.167, 0.6554]], "starting_structure": "a measured one from the Crystallography Open Database"}, "defect_in_r²SCAN": {"supercell_vectors_Å": [[6.014, -5.225, -5.27], [6.014, 5.225, -5.27], [3.43, 0.0, 10.51]], "the_16_nearest_atoms_from_the_guest_by_charge_Å": {"+2, not settled": [["O", -1.39, 1.19, 0.97], ["O", -0.4, -1.44, -1.47], ["O", -0.83, -1.53, 1.17], ["O", 1.05, 0.7, 1.76], ["O", -0.74, 1.17, -1.67], ["O", 1.86, 0.91, -0.74], ["O", 2.16, -0.37, -0.31], ["Zr", -1.94, -2.58, -0.48], ["Zr", -2.43, -0.41, 2.17], ["O", -3.15, -1.07, 0.29], ["Zr", -1.94, 2.68, -0.49], ["Zr", -0.1, 2.23, 2.52], ["Zr", -1.47, -0.37, -3.1], ["Zr", 2.81, -0.27, 2.19], ["Zr", 0.67, 2.29, -2.8], ["O", 1.65, -1.88, 2.72]], "+1": [["O", -0.59, -1.37, -1.43], ["O", 1.84, -0.93, 0.32], ["O", 1.21, 1.72, 0.18], ["O", -1.01, -1.4, 1.25], ["O", -1.47, 1.27, 1.06], ["O", -0.88, 1.24, -1.64], ["O", 1.14, 1.2, 1.57], ["Zr", -2.13, -2.45, -0.41], ["Zr", -2.59, -0.29, 2.25], ["Zr", 2.68, -0.3, 2.16], ["Zr", -2.07, 2.76, -0.4], ["Zr", -1.67, -0.27, -3.05], ["O", -3.36, -1.0, 0.38], ["Zr", -0.4, 2.41, 2.61], ["O", 1.36, -1.65, 2.95], ["Zr", 0.46, 2.41, -2.75]], "-1": [["O", 1.16, 1.53, -0.74], ["O", 1.73, -1.1, 0.28], ["O", 0.75, 0.67, 1.92], ["O", -0.69, -1.49, -1.44], ["O", -1.61, 1.13, 0.99], ["O", -1.13, -1.58, 1.21], ["O", -1.19, 1.08, -1.68], ["Zr", 2.45, -0.44, 2.16], ["Zr", -0.45, 2.15, 2.6], ["Zr", 0.42, 2.16, -2.63], ["Zr", -2.23, 2.59, -0.43], ["Zr", -2.24, -2.59, -0.44], ["Zr", -2.67, -0.43, 2.18], ["Zr", -1.81, -0.43, -3.05], ["O", -3.45, -1.09, 0.27], ["O", 1.28, -1.96, 2.9]]}}}, "notes": {"on all the methods": ["Charges from +3 to −1 were calculated, in a supercell of 72 atoms whose images lie 9.6 Å apart. There, at one mean-value k-point, away from Γ, VASP relaxed 97 defect structures with PBEsol, and then, with r²SCAN, the best at each charge that the defect held. A relaxation stops, often at its first step in the second functional, once it is predicted to gain under 4 meV more in the first or 8 meV in the second (16 after its first step), and that gain is counted. One that runs out of steps may have up to 50 meV left. The size correction (after Kumagai and Oba) uses a static permittivity of 17 to 23 by axis. Of the structures in PBEsol, 28 began from random distortions, at charges of +2, +1 and −1, and 23 of these came to no usable end. Where PBEsol left other forms near the best there, the lowest few were relaxed in r²SCAN too. Last, at +1, 16 in PBEsol began with two of the host's O atoms joined. That stage found no clearly lower state that is counted.", "Only the nearest neighbours are listed, so longer bonds may be left out.", "Every value leaves out spin–orbit coupling, which in r²SCAN hardly changes the host's gap.", "The host was relaxed with its symmetry kept. On a coarser k-mesh that both codes took, VASP's gap with the supercell's PAW files differs from our DFT code's in HSE06 by +0.003 eV (+0.1%), and in DD-RSH-CAM by +0.014 eV (+0.2%).", "DD-RSH-CAM's share of exact exchange comes from the electronic permittivity in r²SCAN, and wasn't made self-consistent. Fitted to the screening in the random-phase approximation on r²SCAN's bands, its inverse range is 1.47 Å⁻¹.", "The search can still miss a lower structure. In 91 settled defects of a random sample, twelve further random starting structures at each charge that they held lowered the least energy at some Fermi level by over 0.1 eV in 11, in r²SCAN's first supercell. The median of those falls was 0.4 eV (17% of the gap), and the largest 1.9 eV. Counting unstable charges too, 27 of 424 states fell by over 0.1 eV. This record's values include no such further random structures.", "To scale any error here, 0.1 eV is 1.9% of this crystal's gap in HSE06. The tests and other runs of ours that the methods' notes cite mostly used earlier builds of the programs."], "on r²SCAN": ["Aligned by the mean electrostatic potential, HSE06's valence-band top lies 0.70 eV below r²SCAN's, and its conduction-band bottom 0.36 eV above r²SCAN's, whose gap is 4.15 eV with the supercell's settings. Unless it is said below, a deep level stays put while those edges move, so its depth changes by that edge's shift.", "With r²SCAN, VASP also relaxed the states that are stable or nearly so in a larger supercell, of 144 atoms whose images lie 12.5 Å apart, and corrected them likewise. That changed their energies by +0.04 eV at +2, +0.07 eV at +1, +0.01 eV at 0 with the hole trapped and +0.01 eV at −1. The results include those changes, while the structures and the relaxation that follows a capture are the first cell's. Any other charge takes the change of the nearest one that was repeated without a trapped carrier. Counting from the valence-band top, the first cell alone gave (+2/+1) at 0.39 eV; (+1/−1) at 0.91 eV. Not all of that is settled.", "The level (+1/−1) takes more than one electron at once (negative U), and there the charge 0 lies 0.12 eV higher with its hole self-trapped (and its self-interaction taken out).", "At a charge of −1, it has 7 O at 2.06 to 2.32 Å, where Zr had 7 O at 2.05 to 2.27 Å. At a charge of +1, it has 7 O at 2.06 to 2.28 Å, where Zr had 7 O at 2.05 to 2.27 Å, and one O atom has moved 0.9 Å off its site, and two O have formed a bond of 1.49 Å. At a charge of +2, with one unpaired electron and 70% of the atoms' spin on two O, it has 7 O at 2.07 to 2.21 Å, where Zr had 7 O at 2.05 to 2.27 Å, and lies 0.3 Å off the site, and 2 O atoms have moved 0.8 Å off their sites, and two O have formed a bond of 1.38 Å.", "The following capture's numbers are only for information, and aren't settled, since one of its two states is never stable. At a charge of 0 the defect can capture an electron from the conduction-band bottom, which frees 4.44 eV. The atoms then move, by 2.0 amu^½ Å in mass-weighted distance, and give 1.00 eV to phonons, so the emission peaks at 3.44 eV. Of that relaxation, 0.33 eV is the correction for the cell's size, mostly for the ions' polarisation beyond it. The motion and its forces are only those within the cell. By the forces that set off that motion, the phonons' mean energy is 54 meV, and so the Huang–Rhys factor is 19. That makes the band 0.55 eV wide at half its height in the cold, and 0.62 eV at 300 K. The two states' parabolas cross 2.9 eV up, which is the classical barrier to capture without light. Any error in HSE06's gap passes into these energies. This capture is at the level (0/−1), 0.77 eV above the valence-band top and 4.44 eV below the conduction-band bottom. That isn't among the levels above, since the state at a charge of 0 misses being stable by 0.12 eV where it comes nearest. In that state the hole traps itself. 68% of its orbital is on one O. The O's 2 bonds to Zr, of 2.04 to 2.13 Å, lengthen by 0.12 Å, and its bond to Sc, of 2.06 Å, lengthens by 0.11 Å.", "Where Sc has a partly filled d or f shell, its levels are less sure, since r²SCAN misplaces such a shell.", "At a charge of +2 the last hole lies on the host, is repelled by the defect, and is bound by less than the valence-band top moves from r²SCAN to HSE06, so that charge isn't counted. Whether a charge more positive than +1 is stable isn't known, since that turns on an energy that this method can't give.", "These numbers aren't settled, and are only for information. With the Fermi level at the valence-band top, the formation energy came out at 0.35 eV at a charge of +2. Counted from the valence-band top, the runs put the level (+2/+1) at 0.42 eV.", "With the Fermi level at the valence-band top, the formation energy is 1.76 eV at a charge of 0. By these runs that charge is never stable.", "O₂ is taken as no richer than at 1000 K and 1 bar, and all else is at 0 K. With the Fermi level less than 2.68 eV below the conduction-band bottom its energy is below zero, so it would form until it had pushed the Fermi level back.", "HSE06 often makes so wide a gap too narrow, by a few tenths of an eV or, in the widest, by over 2 eV, so levels may lie further from one edge or both than is given, and one just inside the true gap may be missed. The edges' error also passes into the formation energies of charged states, and of those with a shallow or localised carrier.", "The chemical potentials rest on energies at 0 K in r²SCAN, by our DFT code, of the elements, the host and any competing phases, each relaxed within its symmetry and searched for lower magnetic states in small cells. Those phases were picked from lists of known and predicted crystals by earlier calculations and learned potentials' estimates, so one may have been missed. Unmeasured cells that seem to be only the host with a little of the guest weren't counted.", "This Sc has no valence electron left to give once the defect's charge is −1, so at +1 the further holes are on the host's atoms."], "on HSE06": ["Our DFT code then relaxed the perfect cell and six of the defect's structures in HSE06, on the same lattice. The perfect cell's atoms moved by up to 0.01 Å, which gained 0.04 eV, and the defect's structures were given the same moves beforehand. The valence-band top and the gap of 5.29 eV are HSE06's by our DFT code for the crystal's own cell, whose atoms were relaxed likewise, but on a k-mesh and with its symmetry kept. That widened the gap by 0.08 eV.", "A charge of +3 or +2 isn't counted, since in r²SCAN the last carrier at +2 lies on the host, and is repelled by the defect.", "At each structure's end our DFT code searched for a lower electronic state, with the net spin free. The atoms were held in that search, so it can miss a state that is lower only once they have moved. For the states that count it found none more than 0.03 eV lower.", "At a charge of +2 the defect was also relaxed from the structure and spin that it has in DD-RSH-CAM, which gave the state that counts, whose gain on relaxing is from there.", "With r²SCAN, VASP also relaxed the states that are stable or nearly so in a larger supercell, of 144 atoms whose images lie 12.5 Å apart, and corrected them likewise. That changed their energies by +0.04 eV at +2, +0.07 eV at +1, +0.01 eV at 0 and +0.01 eV at −1. HSE06 wasn't run in that cell, and its energies at those charges are given the same changes. Any other charge takes the change of the nearest one that was repeated without a trapped carrier. Where its own hole is spread and not trapped, that state takes the change of the one without it.", "As the Fermi level rises through the gap, the defect's charge seems to go from +3 to +2, then +1, then −1. (+3/+2) isn't settled, and came out 0.12 eV above the valence-band top and 5.17 eV below the conduction-band bottom. (+2/+1) isn't settled, and came out 0.52 eV above the valence-band top and 4.77 eV below the conduction-band bottom. (+1/−1) lies 1.02 eV above the valence-band top and 4.26 eV below the conduction-band bottom. It takes more than one electron at once (negative U), and there the charge 0 lies 0.41 eV higher.", "Counting from the valence-band top, the study from r²SCAN's energies, in HSE06's gap of 5.21 eV on r²SCAN's structure, has (+2/+1) at 0.42 eV; (+1/−1) at 0.88 eV. Not all of that study's levels are settled.", "At a charge of −1, it has 7 O at 2.07 to 2.33 Å, where Zr had 7 O at 2.05 to 2.27 Å. At a charge of +1, it has 7 O at 2.07 to 2.25 Å, where Zr had 7 O at 2.05 to 2.27 Å, and one O atom has moved 0.9 Å off its site, and two O have formed a bond of 1.46 Å. At a charge of +2, with one unpaired electron and 89% of the atoms' spin on two O, it has 7 O at 2.04 to 2.23 Å, where Zr had 7 O at 2.05 to 2.27 Å, and lies 0.4 Å off the site, and one O atom has moved 1.4 Å off its site, and two O have formed a bond of 1.30 Å. At a charge of +3, it has 7 O at 2.04 to 2.27 Å, where Zr had 7 O at 2.05 to 2.27 Å, and lies 0.3 Å off the site, and one O atom has moved 1.2 Å off its site, and two O have formed a bond of 1.43 Å.", "The defect's own relaxation in HSE06 gained 1.37 eV at +3, 0.04 eV at +2, 0.04 eV at +1, 0.03 eV at 0 and 0.01 eV at −1.", "The following capture's numbers are only for information, and aren't settled, since one of its two states isn't counted as stable. At a charge of 0 the defect can capture an electron from the conduction-band bottom, which frees 4.67 eV. The atoms then move, by 2.4 amu^½ Å in mass-weighted distance, and give 1.30 eV to phonons, so the emission peaks at 3.37 eV. Of that relaxation, 0.35 eV is the correction for the cell's size, mostly for the ions' polarisation beyond it. The motion and its forces are only those within the cell. By the forces that set off that motion, the phonons' mean energy is 53 meV, and so the Huang–Rhys factor is 25. That makes the band 0.62 eV wide at half its height in the cold, and 0.70 eV at 300 K. The two states' parabolas cross 2.2 eV up, which is the classical barrier to capture without light. Any error in HSE06's gap passes into these energies. This capture is at the level (0/−1), 0.61 eV above the valence-band top and 4.67 eV below the conduction-band bottom. That isn't among the levels above, since the state at a charge of 0 misses being stable by 0.41 eV where it comes nearest. In that state, with one unpaired electron and 79% of the atoms' spin on one O, it has 7 O at 2.05 to 2.36 Å, where Zr had 7 O at 2.05 to 2.27 Å.", "Where Sc has a partly filled d or f shell, its levels are less sure, since its starting structures and spins come from semilocal functionals, and a hybrid too can misplace such a shell. That near the valence-band top, and at so high a charge, (+3/+2) may not lie in the gap at all, given the error of the correction for the cell's size.", "HSE06 often makes so wide a gap too narrow, by a few tenths of an eV or, in the widest, by over 2 eV, so levels may lie further from one edge or both than is given, and one just inside the true gap may be missed.", "The search can miss holes that are trapped on separate anions, and the hybrid was given a further start for them only where its notes say so, on one choice of atoms. So a state with several holes may lie lower than any here, by some tenths of an eV or more, which would move or add levels on the valence band's side.", "This Sc has no valence electron left to give once the defect's charge is −1, so at +1 and +3 the further holes are on the host's atoms."], "on DD-RSH-CAM": ["Our DFT code then relaxed the perfect cell and six of the defect's structures in DD-RSH-CAM, on the same lattice. The perfect cell's atoms moved by up to 0.06 Å, which gained 0.17 eV, and the defect's structures were given the same moves beforehand. The valence-band top and the gap of 6.33 eV are DD-RSH-CAM's by our DFT code for the crystal's own cell, whose atoms were relaxed likewise, but on a k-mesh and with its symmetry kept. That widened the gap by 0.17 eV. DD-RSH-CAM's share of exact exchange falls from 100% at short range to 21% at long range, which is the inverse of the crystal's electronic permittivity, and is half way between at 0.3 Å. Where a band edge is made of d levels whose shell isn't full, DD-RSH-CAM's gap can be far too wide: by 1 to 3 eV in the monoxides from MnO to NiO (Liu et al., 2020, J. Phys.: Condens. Matter 32, 015502). In our tests it is 0.7 eV too wide in TiO₂, whose shell is empty, and in LiCoO₂, whose cobalt has no moment, it is 6.5 eV where HSE06 gives 4.2.", "A charge of +3 or +2 isn't counted, since in r²SCAN the last carrier at +2 lies on the host, and is repelled by the defect.", "At each structure's end our DFT code searched for a lower electronic state, with the net spin free. The atoms were held in that search, so it can miss a state that is lower only once they have moved. For the states that count it found none more than 0.03 eV lower.", "At a charge of +2 the defect was also relaxed from the structure and spin that it has in HSE06, which gave no clearly lower state that it holds tightly.", "With r²SCAN, VASP also relaxed the states that are stable or nearly so in a larger supercell, of 144 atoms whose images lie 12.5 Å apart, and corrected them likewise. That changed their energies by +0.04 eV at +2, +0.07 eV at +1, +0.01 eV at 0 and +0.01 eV at −1. DD-RSH-CAM wasn't run in that cell, and its energies at those charges are given the same changes. Any other charge takes the change of the nearest one that was repeated without a trapped carrier. Where its own hole is spread and not trapped, that state takes the change of the one without it.", "As the Fermi level rises through the gap, the defect's charge seems to go from +3 to +2, then +1, then −1. (+3/+2) isn't settled, and came out 0.74 eV above the valence-band top and 5.59 eV below the conduction-band bottom. (+2/+1) isn't settled, and came out 1.26 eV above the valence-band top and 5.07 eV below the conduction-band bottom. (+1/−1) lies 1.71 eV above the valence-band top and 4.62 eV below the conduction-band bottom. It takes more than one electron at once (negative U), and there the charge 0 lies 0.21 eV higher.", "Counting from the valence-band top, the study from r²SCAN's energies, in HSE06's gap of 5.2 eV, has (+2/+1) at 0.42 eV; (+1/−1) at 0.88 eV. That puts (+2/+1) 4.79 eV and (+1/−1) 4.33 eV below HSE06's conduction-band bottom. Not all of that study's levels are settled.", "At a charge of −1, it has 7 O at 2.07 to 2.34 Å, where Zr had 7 O at 2.05 to 2.30 Å. At a charge of +1, it has 7 O at 2.07 to 2.26 Å, where Zr had 7 O at 2.05 to 2.30 Å, and one O atom has moved 0.9 Å off its site, and two O have formed a bond of 1.45 Å. At a charge of +2, with one unpaired electron and 92% of the atoms' spin on two O, it has 7 O at 2.02 to 2.25 Å, where Zr had 7 O at 2.05 to 2.30 Å, and lies 0.4 Å off the site, and one O atom has moved 1.4 Å off its site, and two O have formed a bond of 1.29 Å. At a charge of +3, it has 7 O at 2.03 to 2.24 Å, where Zr had 7 O at 2.05 to 2.30 Å, and lies 0.3 Å off the site, and one O atom has moved 1.2 Å off its site, and two O have formed a bond of 1.41 Å.", "The defect's own relaxation in DD-RSH-CAM gained 2.25 eV at +3, 0.47 eV at +2, 0.05 eV at +1, 0.07 eV at 0 and 0.01 eV at −1.", "The following capture's numbers are only for information, and aren't settled, since one of its two states isn't counted as stable. At a charge of 0 the defect can capture an electron from the conduction-band bottom, which frees 4.83 eV. The atoms then move, by 2.6 amu^½ Å in mass-weighted distance, and give 1.48 eV to phonons, so the emission peaks at 3.36 eV. Of that relaxation, 0.36 eV is the correction for the cell's size, mostly for the ions' polarisation beyond it. The motion and its forces are only those within the cell. By the forces that set off that motion, the phonons' mean energy is 53 meV, and so the Huang–Rhys factor is 28. That makes the band 0.66 eV wide at half its height in the cold, and 0.75 eV at 300 K. The two states' parabolas cross 1.9 eV up, which is the classical barrier to capture without light. Any error in DD-RSH-CAM's gap passes into these energies. This capture is at the level (0/−1), 1.49 eV above the valence-band top and 4.83 eV below the conduction-band bottom. That isn't among the levels above, since the state at a charge of 0 misses being stable by 0.21 eV where it comes nearest. In that state, with one unpaired electron and 85% of the atoms' spin on one O, it has 7 O at 2.05 to 2.38 Å, where Zr had 7 O at 2.05 to 2.30 Å.", "Where Sc has a partly filled d or f shell, its levels are less sure, since its starting structures and spins come from semilocal functionals, and a hybrid too can misplace such a shell.", "The search can miss holes that are trapped on separate anions, and the hybrid was given a further start for them only where its notes say so, on one choice of atoms. So a state with several holes may lie lower than any here, by some tenths of an eV or more, which would move or add levels on the valence band's side.", "This Sc has no valence electron left to give once the defect's charge is −1, so at +1 and +3 the further holes are on the host's atoms."]}, "run_times": ["HSE06 single point, with a search for lower states, in our DFT code (72 atoms): 295 s on 8 vCPUs (AMD EPYC).", "HSE06 relaxation, with a search for lower states, in our DFT code (72 atoms): 188 s on 8 vCPUs (AMD EPYC).", "HSE06 band edges of the host in our DFT code (12 atoms): 12 s on 16 vCPUs (AMD EPYC).", "HSE06 relaxation of the host's own cell in our DFT code (12 atoms): 41 s on 8 vCPUs (AMD EPYC).", "HSE06 band edges of the host in our DFT code (12 atoms): 31 s on 8 vCPUs (Intel Xeon).", "HSE06 relaxation, with a search for lower states, in our DFT code, 7 runs (72 atoms): 13 to 37 s each on one H200.", "DD-RSH-CAM single point, with a search for lower states, in our DFT code (72 atoms): 439 s on 8 vCPUs (AMD EPYC).", "DD-RSH-CAM relaxation, with a search for lower states, in our DFT code (72 atoms): 479 s on 8 vCPUs (AMD EPYC).", "DD-RSH-CAM band edges of the host in our DFT code (12 atoms): 20 s on 16 vCPUs (AMD EPYC).", "DD-RSH-CAM relaxation of the host's own cell in our DFT code (12 atoms): 230 s on 8 vCPUs (Intel Xeon).", "DD-RSH-CAM band edges of the host in our DFT code (12 atoms): 51 s on 8 vCPUs (AMD EPYC).", "DD-RSH-CAM relaxation, with a search for lower states, in our DFT code, 7 runs (72 atoms): 20 to 52 s each on one H200.", "HSE06 single point, with a search for lower states, in our DFT code (72 atoms): 10 s on one H200.", "DD-RSH-CAM single point, with a search for lower states, in our DFT code (72 atoms): 17 s on one H200.", "HSE06 single point of a reference in our DFT code, 2 runs (2 atoms): 34 to 41 s each on 8 vCPUs (AMD EPYC).", "r²SCAN single point, with a search for lower states, in our DFT code, 4 runs (72 atoms): 32 to 48 s each on 8 vCPUs (AMD EPYC).", "r²SCAN single point of a reference in our DFT code, 2 runs (2 atoms): 8 to 11 s each on 8 vCPUs (AMD EPYC).", "G₀W₀ of the host in our DFT code (12 atoms): 22 s on 16 vCPUs (AMD EPYC).", "G₀W₀ of a doped supercell in our DFT code (72 atoms): 44 s on 16 vCPUs (AMD EPYC)."]}